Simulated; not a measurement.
{"formula": "Hf5Mn4Rh", "space_group": "P4/mmm", "property": "altermagnetism and spin splitting", "method": {"name": "r²SCAN", "program": "dft", "known_error": "Its classing of a given order agreed with a second analysis for all 137 antiferromagnets in our tests, so it is as sure as the calculated order and structure."}, "notes": ["The values leave out spin–orbit coupling.", "The remaining notes are on the crystal's structure and ground state.", "r²SCAN can give a metal moments that are too large, or that the real one lacks, and can choose the wrong order.", "r²SCAN's large moments on Mn made several metals' volumes over 5% too large in our tests."], "structure": {"cell": {"a": 3.192, "c": 16.241}, "sites": [["Hf", "1a", 0, 0, 0], ["Hf", "2g", 0, 0, 0.2099], ["Hf", "2g", 0, 0, 0.3969], ["Mn", "2h", 0.5, 0.5, 0.1027], ["Mn", "2h", 0.5, 0.5, 0.3035], ["Rh", "1d", 0.5, 0.5, 0.5]], "relaxed_in": "r²SCAN", "starting_structure": "a calculated one from the Alexandria database"}, "values": {"is_altermagnet": false, "largest_spin_moment_within_a_sphere_μB": 3.01}, "ground_state": {"method": "r²SCAN", "program": "dft", "energy_above_hull_meV_per_atom": 88, "magnetic_order": "antiferromagnetic"}, "notes_on_the_results": {"notes": ["In the calculated order, spins are parallel out to 3.19 Å, and opposed in all of the Mn1–Mn1 pairs at 3.34 Å and in none at 4.51 Å. An element's sites are numbered as they come in the structure. The real crystal's pattern can be another.", "It isn't an altermagnet, since an inversion takes one spin's atoms to the other's, which makes the two spins' bands the same at every k-point. None of the orders that were searched is one."]}}